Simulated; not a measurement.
{"formula": "YAg3Al", "space_group": "P2_1/m", "property": "Bader charges", "method": {"name": "r²SCAN, with Bader's analysis of the density", "program": "our DFT code", "known_error": "In our tests on over 100 crystals, our DFT code's and VASP's mean charges of an element differed by 0.01 e in the median, and by about 0.3 e at most, in perchlorates, where our DFT code's match a calculation with all the electrons."}, "notes": ["Sites are numbered by element in the order of the structure's list, and are given only where an element's atoms differ by 0.05 e or more.", "A Bader charge is not an oxidation state: in a salt it's usually smaller, and in an alloy it also counts how the atoms share the space.", "Our own script averages the atoms' charges, and gives any maximum of the density on a bond between two like atoms of a non-metal or metalloid to those atoms.", "Electrons between the atoms, as in an electride, count as an atom's unless the density has a maximum there."], "values": {"mean_charges_e": {"Y": 1.71, "Ag": -0.9, "Al": 0.99}, "charges_of_unlike_sites_e": {"Ag1": -1.21, "Ag2": -0.9, "Ag3": -0.6}, "mean_basin_volumes_Å3": {"Y": 16.3, "Ag": 22.9, "Al": 12.8}}, "structure": {"cell": {"a": 6.236, "b": 4.567, "c": 7.221, "beta": 107.89}, "sites": [["Y", "2e", 0.1861, 0.25, 0.2008], ["Ag", "2e", 0.1371, 0.25, 0.7598], ["Ag", "2e", 0.4987, 0.25, 0.6219], ["Ag", "2e", 0.6407, 0.25, 0.0375], ["Al", "2e", 0.8013, 0.25, 0.4349]], "relaxed_in": "r²SCAN", "starting_structure": "a calculated one from the Alexandria database"}, "ground_state": {"method": "r²SCAN", "program": "our DFT code", "energy_above_hull_meV_per_atom": 78, "magnetic_order": "none"}, "run_times": {"this_property": ["Our DFT code, r²SCAN single point with Bader charges (10 atoms, 448 k-points): 20 s on 16 vCPUs (Intel Xeon)."]}}